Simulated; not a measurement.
{"formula": "CuZn2(PO4)2", "space_group": "P-1", "property": "refractive index and optical absorption", "method": {"name": "r²SCAN by independent particles, moved to HSE06's gap, without excitons, local fields, phonons or spin–orbit coupling", "program": "dft", "known_error": "We have no test on magnets, and in our tests on 54 other crystals with direct gaps over 1.2 eV, it missed the refractive index measured below the gap by 3% on average."}, "notes": ["The onsets share the error of HSE06's gap. In our tests on nine magnetic oxides of copper, HSE06's gap was always wider than the measured one, by 1.4 eV on average.", "The remaining notes are on the crystal's structure and ground state.", "r²SCAN can choose the wrong magnetic order, or give one to a crystal that really has none."], "caution": "Some of these results are doubtful; see the notes after them.", "values": {"refractive_index_at_long_wavelengths": 1.72, "electronic_permittivity": 2.97, "refractive_index_at_589_nm": 1.75, "refractive_index_at_589_nm_by_polarisation": {"at 19° from c": 1.67, "at 24° from b": 1.76, "at 38° from a": 1.8}, "birefringence_at_long_wavelengths": 0.111, "birefringence_at_589_nm": 0.129, "abbe_number": 43, "onset_of_direct_absorption_at_1_per_μm_eV": 4.06, "onset_above_band_gap_eV": 0.04, "onset_of_direct_absorption_at_10_per_μm_eV": 4.63, "direct_absorption_at_589_nm_per_μm": 0, "efficiency_of_an_ideal_solar_cell_0.5_μm_thick_by_direct_absorption_percent": 0.0}, "structure": {"cell": {"a": 4.861, "b": 5.207, "c": 6.483, "alpha": 71.48, "beta": 86.68, "gamma": 67.84}, "sites": [["Cu", "1a", 0, 0, 0], ["Zn", "2i", 0.2816, 0.2492, 0.3092], ["P", "2i", 0.3579, 0.3556, 0.7742], ["O", "2i", 0.1452, 0.6662, 0.6593], ["O", "2i", 0.2338, 0.225, 0.9916], ["O", "2i", 0.3358, 0.6379, 0.1727], ["O", "2i", 0.401, 0.1556, 0.633]], "relaxed_in": "r²SCAN", "starting_structure": "a calculated one from the Open Quantum Materials Database"}, "ground_state": {"method": "r²SCAN", "program": "dft", "energy_above_hull_meV_per_atom": 0, "magnetic_order": "antiferromagnetic", "kind_of_order_is_decided_in_this_method": false}, "notes_on_the_results": {"notes": ["Every transition is moved up by 2.23 eV, which makes the least direct gap 4.04 eV, as in HSE06. That is also its band gap, to within 0.02 eV.", "The transition across r²SCAN's least direct gap is weak: its Kane energy 2|p|²/m is 0.02 eV, as a mean over polarisations. No transition at that point up to 3.0 eV higher has a mean Kane energy of 1 eV.", "Some polarisation reaches 1 per μm at 4.04 eV, and at 4.65 eV all of them do, a spread of 0.61 eV. The first polarisation lies at 26° from a and the last at 18° from c, 82° apart. In between, the strongest absorption falls back to 0.01 per μm, at 4.36 eV.", "Up to 11 eV, the mean ε₂, smoothed, has peaks of 1.1 at 4.9 eV, 0.92 at 5.4 eV and 0.76 at 6.1 eV.", "The shift exceeds the gap that it corrects, so the strength of the absorption near the edge is uncertain. Where that absorption is strong, the index is uncertain too, even at long wavelengths. In a magnet one shift for all transitions is crude, and those within an ion's own shell, which colour many such crystals, are missing. Local fields, which are strong in a molecule or a molecular ion, would lower the index most along its bonds, and can halve the birefringence.", "The remaining notes are on the crystal's structure and ground state.", "The magnetic order is undecided, since the lowest states are too close to rank with confidence.", "The gap depends on the order: in r²SCAN and on the same k-points, another state, with a net moment of 1.0 μB per formula unit, has a gap that is 0.11 eV narrower.", "Without a U, the gap in r²SCAN of a compound with moments on an open d shell can be several times too narrow."]}, "run_times": {"this_property": ["HSE06 single point with band energies (26 atoms, 32 k-points, bands at 5 k-points, spin-polarised): 83 s on 16 vCPUs (AMD EPYC).", "r²SCAN single point with independent-particle optics, 2 runs (26 atoms, 160 k-points, spin-polarised): 43 s (1 k-point for the optics, 35 empty bands) and 23 min (68 empty bands) on 16 vCPUs (AMD EPYC).", "Together these used 6.6 vCPU-hours."]}}